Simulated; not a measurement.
{"formula": "MgSc2Se4", "space_group": "Fd-3m", "property": "Seebeck coefficient against doping and temperature", "of": {"carriers": "holes"}, "method": {"name": "Boltzmann equation at a constant relaxation time, on r²SCAN's bands with spin–orbit coupling", "program": "The DFT code and BoltzTraP2 26.3.1"}, "notes": ["BoltzTraP2 interpolated the bands from 35 k-points that symmetry leaves distinct, and misses further points near the edges by about 1 meV.", "Each mass is that of one parabolic band with as many holes and the same conductivity or Seebeck coefficient.", "While one sign of carrier conducts, the coefficient depends on how the relaxation time changes with energy, and not on its length. The second set of values has scattering in proportion to the density of states, which in doped crystals missed measurements by more, nearly always falling short, and sometimes had the wrong sign.", "The highest power factor is sought among the dopings of 10¹⁷ to 10²¹ per cm³ that give the coefficient the carriers' own sign, and leave the Fermi level within 0.5 eV of the gap.", "Doping only moves the Fermi level in the static crystal's bands, which is crude at 10²¹ per cm³. Phonon drag and polarons are left out, and whether the crystal can be so doped or so heated isn't calculated.", "The remaining notes are on the crystal's structure and ground state.", "The gap in r²SCAN is typically 20 to 30% too narrow, by our tests."], "caution": "Some of these results are doubtful; see the notes after them.", "values": {"net_doping_per_cm3": [1e+18, 1e+19, 1e+20, 1e+21], "seebeck_coefficient_microvolt_per_K": {"300 K": [511, 315, 138, 40], "600 K": [606, 408, 219, 79], "900 K": [664, 467, 273, 111]}, "seebeck_coefficient_with_scattering_by_density_of_states_microvolt_per_K": {"300 K": [456, 262, 95, 7], "600 K": [546, 349, 161, 24], "900 K": [597, 400, 207, 48]}, "conductivity_over_relaxation_time_1e18_per_ohm_m_s": {"300 K": [0.036, 0.36, 3.4, 26], "600 K": [0.032, 0.32, 3.1, 25], "900 K": [0.029, 0.29, 2.8, 23]}, "undoped_seebeck_coefficient_microvolt_per_K": {"900 K": -99}, "undoped_seebeck_coefficient_with_scattering_by_density_of_states_microvolt_per_K": {"900 K": -414}, "undoped_conductivity_over_relaxation_time_1e18_per_ohm_m_s": {"900 K": 0.001}, "undoped_carriers_of_each_sign_per_cm3": {"900 K": 1.5e+16}, "fermi_level_below_the_valence_band_top_eV": {"300 K": [-0.09, -0.03, 0.06, 0.26], "600 K": [-0.24, -0.12, 0.02, 0.25], "900 K": [-0.41, -0.23, -0.04, 0.22]}, "conductivity_mass_in_electron_masses": {"300 K": [0.78, 0.79, 0.82, 1.1], "600 K": [0.87, 0.87, 0.9, 1.1], "900 K": [0.98, 0.98, 1.0, 1.2]}, "seebeck_mass_in_electron_masses": {"300 K": [1.1, 1.1, 1.2, 1.3], "600 K": [1.2, 1.2, 1.2, 1.4], "900 K": [1.3, 1.3, 1.3, 1.4]}, "highest_power_factor_over_relaxation_time_1e10_W_per_m_K2_s": {"300 K": 6.5, "600 K": 17, "900 K": 30}, "doping_at_that_power_factor_per_cm3": {"300 K": 1e+20, "600 K": 3e+20, "900 K": 6e+20}, "seebeck_coefficient_at_that_power_factor_microvolt_per_K": {"300 K": 138, "600 K": 135, "900 K": 146}, "gap_of_these_bands_eV": 1.4}, "structure": {"origin_choice": 2, "cell": {"a": 11.176}, "sites": [["Mg", "8a", 0.125, 0.125, 0.125], ["Sc", "16d", 0.5, 0.5, 0.5], ["Se", "32e", 0.2575, 0.2575, 0.2575]], "relaxed_in": "r²SCAN", "starting_structure": "a calculated one from the Materials Project"}, "ground_state": {"method": "r²SCAN", "program": "dft", "energy_above_hull_meV_per_atom": 0, "magnetic_order": "none"}, "notes_on_the_results": {"notes": ["The bands have a gap of 1.40 eV, against a gap of 1.53 eV without spin–orbit coupling.", "Within 0.3 eV of their top, the valence bands have maxima at Γ (one valley, shared by 2 bands).", "The undoped values hang on the gap, and the coefficient above all on the assumption that electrons and holes have the same relaxation time. At 900 K they hold only for a perfect crystal, since a real one's defects can outnumber so few carriers. At 300 and 600 K the gap is too wide for the sums to give them.", "The remaining notes are on the crystal's structure and ground state.", "Learned potentials relaxed some other structures of this formula and put them higher, and DFT didn't calculate them, so one may still be lower."], "on_the_method": {"known_error": "In our only tests with gaps over 1 eV in r²SCAN, on three oxides and TiCoSb, whose gaps reach 2.2 eV, it fell short of all 14 measured coefficients, typically by a third."}}, "run_times": {"this_property": ["r²SCAN+SOC single point with band energies, 3 runs (14 atoms, 3×3×3 k-mesh): from 23 s (bands at 10 k-points) to 2.0 min (bands at 43 k-points) on 4 vCPUs, summing to 3.1 min.", "BoltzTraP2, band interpolation and Boltzmann transport (14 atoms, 11 bands, 35 irreducible k-points): 4 s on 4 vCPUs (AMD EPYC).", "BoltzTraP2, band interpolation and search for valleys (14 atoms, 11 bands, 35 irreducible k-points): 2 s on 4 vCPUs (AMD EPYC).", "Together these used 13 vCPU-minutes."]}}